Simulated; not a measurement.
{"material": "amorphous Si₈₀Ca₂₀ oxide", "nominal_atomic_percent": {"Ca": 7.14, "O": 64.29, "Si": 28.57}, "how_its_cells_were_made": "The learned potential PET-MAD-S 1.6 cooled 6 melts of about 98 atoms (starting temperature 3800 to 4400 K) at 83 to 96 K/ps, with its pressure corrected to DFT's, to 45% of their starting temperature, and then to 300 K in a few ps. VASP, in r²SCAN+rVV10 without spin, then relaxed each glass's atoms and volume at 0 K. Springs kept the hot anions from pairing. So fast a quench leaves more disorder than a real glass has, and the composition may really crystallise or unmix.", "cell": "Number 1 of 6. One cell's values scatter about the glass's.", "atoms_in_the_cell": {"Ca": 7, "O": 65, "Si": 29}, "structure": {"method": "A learned potential's quench, last relaxed in r²SCAN+rVV10 by our DFT code.", "cubic_cell_side_angstrom": 11.318, "positions_angstrom": {"Ca": [[7.54, 2.65, 6.94], [8.84, 11.01, 5.17], [9.7, 9.04, 9.49], [3.9, 1.1, 0.62], [6.83, 2.09, 2.0], [8.44, 7.54, 5.38], [9.89, 5.53, 9.04]], "O": [[0.62, 1.88, 7.31], [0.03, 4.1, 5.79], [7.97, 2.12, 9.48], [4.73, 2.12, 2.55], [9.97, 3.74, 10.37], [0.62, 3.55, 2.37], [7.65, 1.77, 4.56], [0.3, 10.38, 4.99], [4.21, 8.54, 6.52], [3.19, 10.99, 6.22], [3.54, 2.91, 10.24], [9.67, 9.15, 6.33], [9.31, 2.45, 2.69], [6.48, 9.61, 7.15], [1.6, 0.25, 9.27], [9.59, 3.16, 7.46], [1.7, 4.64, 9.76], [3.07, 8.08, 1.48], [9.06, 11.2, 2.46], [6.76, 3.99, 1.09], [6.6, 10.64, 2.34], [11.11, 7.47, 8.79], [9.49, 5.92, 6.7], [2.52, 10.38, 0.06], [5.14, 8.12, 11.24], [3.76, 4.46, 8.12], [10.19, 6.97, 1.74], [6.51, 7.13, 6.23], [2.02, 8.91, 9.21], [5.01, 6.03, 1.49], [8.19, 9.22, 3.87], [1.21, 6.04, 2.77], [1.03, 8.63, 6.78], [2.96, 4.01, 3.47], [7.61, 6.48, 1.42], [10.2, 1.83, 5.2], [2.3, 1.57, 2.7], [10.26, 6.03, 4.21], [2.53, 4.6, 0.93], [5.69, 2.71, 8.81], [11.05, 10.77, 7.64], [1.56, 2.34, 0.25], [3.67, 2.0, 5.04], [4.01, 10.49, 2.05], [9.08, 7.2, 10.6], [3.73, 6.31, 9.98], [9.07, 1.47, 0.32], [4.96, 10.14, 4.5], [8.47, 8.95, 1.17], [6.27, 5.87, 10.51], [6.23, 0.15, 9.03], [2.11, 6.55, 7.91], [2.58, 9.06, 4.5], [5.55, 7.7, 8.65], [8.0, 0.44, 7.08], [3.46, 1.9, 7.69], [11.29, 9.91, 10.63], [5.95, 1.41, 11.27], [5.39, 8.35, 2.6], [10.46, 1.23, 9.46], [11.28, 0.97, 1.77], [0.14, 8.19, 3.72], [8.86, 4.06, 4.87], [5.53, 0.81, 6.57], [1.42, 10.01, 2.44]], "Si": [[1.87, 4.62, 2.43], [6.48, 1.58, 9.79], [8.09, 9.87, 2.43], [1.11, 9.44, 3.93], [0.29, 0.75, 8.45], [3.5, 2.45, 3.49], [6.57, 11.18, 7.46], [11.1, 6.77, 3.04], [1.44, 10.14, 10.12], [1.07, 2.11, 1.81], [2.68, 9.66, 1.51], [5.7, 8.15, 7.1], [11.17, 9.67, 6.44], [6.46, 5.48, 0.81], [1.21, 7.88, 8.22], [4.1, 2.99, 8.68], [8.85, 7.35, 0.85], [3.72, 9.64, 5.47], [5.21, 7.0, 10.04], [10.04, 5.05, 5.5], [9.7, 1.17, 1.75], [2.26, 3.69, 10.95], [3.94, 1.1, 6.36], [4.64, 7.59, 1.38], [9.0, 2.55, 4.29], [9.44, 2.27, 10.2], [10.79, 2.72, 6.52], [2.82, 5.54, 8.91], [5.27, 9.92, 2.93]]}}, "density": {"method": "The volume that VASP's r²SCAN+rVV10 gave after the learned potential's quench.", "known_error": "It was 4% from the measured density (root mean square) in 45 oxide glasses and dense films.", "g_per_cm3": 2.45}, "thermal_conductivity": {"method": "Calculated by the harmonic theory of Allen and Feldman, in r²SCAN+rVV10 without spin, by our plane-wave PAW DFT code. That relaxed the cell's atoms again at its volume, to 0.003 eV/Å, and found its force constants by perturbation theory, at 500 eV and Γ. They were interpolated to 4×4×4 wavevectors, with the long-ranged forces of the Born charges. A mode's diffusivity sums its couplings to the others by the heat flux, and we gave that sum's delta function a Gaussian's standard deviation of 1.4 meV, which is four spacings of the lower half of the modes. The modes have Bose–Einstein statistics, and the structure is frozen at every temperature. Anharmonicity, the long free paths of sound waves, any electrons' heat and a film's interfaces are left out.", "known_error": "It usually reads low, and it failed its check on films. For about 55 bulk oxide glasses at room temperature, it gave a median 0.8 of the measured value, and 0.65 to 1.1 for eight in ten. About a quarter of those were measured as diffusivities, which we multiplied by our own heat capacities. For 19 oxide and nitride films the median was 0.8 too, but that range was 0.5 to 1.6, and it predicted the changes between one laboratory's films no better than assuming none. In–Zn and In–Ga–Zn oxides read 0.45 to 0.75, and no oxide of Hf or Zr could be checked. Other temperatures are nearly unchecked, and the cold values can be much lower still, as Si₃N₄'s was at 100 K.", "at_300_k_w_per_m_k": 0.804, "along_x_y_and_z_at_300_k_w_per_m_k": [0.696, 0.775, 0.941], "by_temperature_w_per_m_k": {"100 K": 0.417, "150 K": 0.566, "200 K": 0.67, "250 K": 0.746, "300 K": 0.804, "400 K": 0.885, "500 K": 0.937, "600 K": 0.972}}, "dielectric_response": {"method": "Perturbation theory in r²SCAN+rVV10 by our DFT code, on a shifted 2×2×2 mesh, with the ions' part from the harmonic modes at Γ. One soft mode can dominate that part in a cell.", "known_error": "These weren't themselves checked against measurements. In 356 oxide cells both constants were a median 2% above those of a method in VASP, whose static constant erred by about 25% against measured oxides. That one was 1.6 to 1.8 times too high for five of nine films with much La or Zr, and only 0.4 to 0.6 of the four highest measured constants, those of Nb₂O₅, SrTa₂O₆, LaLuO₃ and a bismuth borate.", "electronic_dielectric_constant": 2.34, "static_dielectric_constant": 5.22, "mean_born_charges_e": {"Ca": 2.31, "O": -1.65, "Si": 3.13}}, "run_times": ["r²SCAN+rVV10 relaxation, perturbation theory with a field and Allen–Feldman sums in our DFT code (101 atoms): 437 s on 16 vCPUs (AMD EPYC)."]}